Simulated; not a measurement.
{"formula": "Pd2Cu5Au2", "space_group": "C2/m", "property": "relaxed structure and formation energy", "method": {"name": "r²SCAN", "program": "dft", "known_error": "On alloys and other crystals with few anions or none in our tests, it missed measured formation enthalpies by 0.05 eV per atom and volumes by 1.5% on average. Its competing phases and elements may have used any of our builds. Put on one zero, their energies agreed within 0.13 meV per atom in nine of ten, but about one magnetic run in fifty ended in another state."}, "notes": ["A learned potential took the relaxation's first steps, and DFT finished it. No distortion of lower symmetry was looked for, except any that an order of spins or orbitals brings, so the crystal may be unstable against one.", "The values with spin–orbit coupling rest on a further run, with no atom moved. All the others leave it out.", "The hull is built from a list of measured and predicted phases of these elements, in the same method. Most of those were relaxed by a learned potential and then loosely by DFT, which in a few left the potential's cell as it was.", "In our tests the cohesive energies of 22 transition metals missed by 0.4 eV per atom on average, and a compound carries its elements' errors in proportion.", "The states at the Fermi level are averaged over about 0.1 eV.", "A label such as Cu1 counts that element's sites, in the structure's order.", "The formation energy is relative to fcc Pd (ferromagnetic in r²SCAN, unlike the real metal; the moments lower that metal by about 10 meV per Pd atom), fcc Cu and fcc Au.", "Our list of phases has no other structure of this formula, so none was compared."], "structure": {"cell": {"a": 10.776, "b": 2.814, "c": 8.399, "beta": 105.53}, "sites": [["Pd", "4i", 0.3207, 0, 0.7795], ["Cu", "2a", 0, 0, 0], ["Cu", "4i", 0.3309, 0, 0.4558], ["Cu", "4i", 0.333, 0, 0.0934], ["Au", "4i", 0.0108, 0, 0.6762]], "relaxed_in": "r²SCAN", "before_relaxation": {"source": "a calculated one from the Alexandria database", "space_group": "C2/m", "cell": {"a": 10.831, "b": 2.875, "c": 8.5, "beta": 105.61}, "sites": [["Pd", "4i", 0.3214, 0, 0.7799], ["Cu", "2a", 0, 0, 0], ["Cu", "4i", 0.3303, 0, 0.4547], ["Cu", "4i", 0.333, 0, 0.0944], ["Au", "4i", 0.0102, 0, 0.6753]]}}, "values": {"formation_energy_eV_per_atom": -0.079, "energy_above_hull_meV_per_atom": 48, "cohesive_energy_eV_per_atom": 3.91, "band_gap_eV": 0.0, "states_at_fermi_level_per_eV_per_atom": 0.29, "unenhanced_sommerfeld_coefficient_mJ_per_K2_per_mol_of_atoms": 0.69, "density_g_per_cm3": 12.51, "volume_Å3_per_atom": 13.63, "magnetic_order": "none", "formation_energy_with_spin_orbit_eV_per_atom": -0.085, "band_gap_with_spin_orbit_eV": 0.0, "states_at_fermi_level_with_spin_orbit_per_eV_per_atom": 0.3, "dimensions_of_bonding": 3, "is_polar": false, "nearest_neighbours_Å": {"Cu–Cu": 2.48, "Pd–Cu": 2.6, "Cu–Au": 2.61}, "neighbours": {"Pd": "8 Cu at 2.60 to 2.75 Å, 2 Au at 2.81 Å and 2 Pd at 2.81 Å", "Cu1": "6 Cu (4 at 2.57 and 2 at 2.81 Å), 4 Pd at 2.69 Å and 2 Au at 2.75 Å [cuboctahedron]", "Cu2": "5 Cu (2 at 2.50, 2 at 2.81 and 1 at 3.05 Å), 3 Pd (2 at 2.61 and 1 at 2.75 Å) and 4 Au (2 at 2.67 and 2 at 2.69 Å) [cuboctahedron]", "Cu3": "7 Cu at 2.48 to 3.05 Å, 3 Pd (1 at 2.60 and 2 at 2.61 Å) and 2 Au at 2.61 Å", "Au": "7 Cu at 2.61 to 2.75 Å, 2 Pd at 2.81 Å and 3 Au (2 at 2.81 and 1 at 2.91 Å)"}, "lowest_mixture_of_other_formulas": [{"formula": "PdCu2Au", "space_group": "I4/mmm", "share_of_atoms": 0.778, "formation_energy_eV_per_atom": -0.14, "structure_is_from": "OQMD"}, {"formula": "PdCu6Au", "space_group": "P4/mmm", "share_of_atoms": 0.222, "formation_energy_eV_per_atom": -0.079, "structure_is_from": "Alexandria"}], "energy_above_that_mixture_meV_per_atom": 48}, "notes_on_the_results": {"notes": ["No lower state came from starting with parallel spins."]}, "run_times": {"relaxation_and_ground_state": ["The learned potential PET-MAD, first guess at the structure, which DFT may not use (9 atoms): 13 s on 4 vCPUs (AMD EPYC).", "r²SCAN single point, 2 runs (9 atoms): 11 s (324 k-points, light settings) and 21 s (80 k-points, spin-polarised) on 4 vCPUs (Intel Xeon).", "r²SCAN single point, 3 runs (9 atoms): from 8 s (800 k-points) to 17 s (324 k-points, spin-polarised, light settings) on 16 vCPUs, summing to 36 s.", "r²SCAN relaxation, 2 runs (9 atoms): 32 s (405 k-points, 8 steps) and 48 s (800 k-points, 7 steps) on 16 vCPUs (Intel Xeon).", "r²SCAN single point with band energies (9 atoms, 400 k-points, bands at 482 k-points): 46 s on 16 vCPUs (Intel Xeon).", "r²SCAN single point with density of states (9 atoms, 192 k-points, 1,536-point k-mesh for the density of states): 11 s on 16 vCPUs (Intel Xeon).", "r²SCAN+SOC single point with density of states (9 atoms, 192 k-points, 1,536-point k-mesh for the density of states): 33 s on 16 vCPUs (AMD EPYC).", "Together these used 58 vCPU-minutes."]}}